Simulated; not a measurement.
{"formula": "TiRhPtZn", "space_group": "I-4m2", "property": "optical response and colour of a metal", "method": {"name": "r²SCAN", "program": "dft", "known_error": "In our tests on 21 metals, its reflectance near 633 nm missed the measured one by 4 percentage points in the median, but by 19 to 28 in copper, TiN and AuAl₂, and in an earlier test by 38 in VN."}, "notes": ["The spectrum is that of independent particles, without local fields or spin–orbit coupling. The free electrons' damping isn't calculated, but taken as 0.1 eV. The transitions between bands are smeared by 0.1 eV, and their lifetimes, which would smooth peaks and dips, are left out.", "A reflectance is a flat surface's at normal incidence, and the colour is that of its mirror reflection in daylight. They and ε are means over polarisations. The film is free-standing and has that mean ε, and the sunlight is AM1.5G. The sphere is far smaller than the wavelength, and a value for a range is a mean over photon energy. The dip is the lowest clear local minimum from 390 to 750 nm, and its place is only rough.", "The lowest plasmon is taken as the first energy at which ε₁ rises through zero with an ε₂ under 2, or under 5 if that zero is sharp. The strongest peak of energy loss can lie far higher. Over 8 eV ε₁ often grazes zero, so the plasmon can be many eV wide, and another zero could have counted. Its energy hasn't been tested against measurement."], "values": {"unscreened_plasma_energy_of_free_electrons_eV": 4.9, "least_unscreened_plasma_energy_over_polarisations_eV": 2.54, "polarisation_of_plasmon_and_onset": "along c", "lowest_plasmon_eV": 13.05, "interband_onset_eV": null, "reflectance_percent": {"450 nm": 50, "550 nm": 53, "633 nm": 54, "650 nm": 53}, "permittivity_at_633_nm": {"ε1": 9.0, "ε2": 29}, "dip_in_reflectance": {"wavelength_nm": 450, "reflectance_percent": 50}, "interband_ε2": {"0.5 eV": 21, "0.75 eV": 22, "1 eV": 17, "1.25 eV": 18, "1.5 eV": 21, "2 eV": 28, "3 eV": 24, "5 eV": 7.9}, "colour_CIELAB": {"L*": 78, "a*": 0, "b*": 2, "C*": 2}, "sunlight_absorbed_by_an_opaque_piece_percent": 42, "daylight_through_a_10_nm_film_percent": 17, "width_of_hyperbolic_range_eV": 0.39, "absorption_of_a_small_sphere_in_water_um2_per_um3": {"400 to 700 nm": 10, "700 to 1350 nm": 4.4}, "mean_interband_ε2_from_800_to_2500_nm": 19}, "structure": {"cell": {"a": 4.046, "c": 6.973}, "sites": [["Ti", "2a", 0, 0, 0], ["Rh", "2c", 0, 0.5, 0.25], ["Pt", "2d", 0, 0.5, 0.75], ["Zn", "2b", 0, 0, 0.5]], "relaxed_in": "r²SCAN", "starting_structure": "a calculated one from the Alexandria database"}, "ground_state": {"method": "r²SCAN", "program": "dft", "energy_above_hull_meV_per_atom": 0, "magnetic_order": "none"}, "notes_on_the_results": {"notes": ["The free electrons' plasma energy is 4.90 eV (2.5 across c and 7.7 along c). The plasmon is given for light polarised along c, where the crystal conducts best. That polarisation's ε₁ first rises through zero at 1.76 eV, but with an ε₂ of 11 that is too damped to count as a plasmon. The lowest zero that is sharp, or has little loss, is the plasmon at 13.05 eV.", "Up to 8 eV, the mean ε₂ of the transitions between bands has local peaks of 28 at 1.9 eV and 24 at 3.0 eV. For light polarised along c, the ε₂ of the transitions between bands is already over 1 at 0.3 eV, the lowest energy that is looked at, so no onset is given. A clear window, in which it stays under 1 just above the plasmon, is looked for only where the plasmon lies under 5 eV.", "At 633 nm, by axis, ε is 11 + 37i across c and 4.2 + 13i along c. Depending on the polarisation, it reflects 60% across c and 43% along c, a contrast of 17 points.", "The absorption of a small sphere of it in water has no strong, clear peak between 0.5 and 5 eV, but rises to 68 μm² per μm³ by 5 eV. The sphere's plasmon needs ε₁ near −3.5 and a small ε₂.", "From 0.99 eV to 1.38 eV the crystal is hyperbolic: ε₁ is negative for one polarisation and positive for another, and in both larger in size than ε₂. The loss matters least at 1.20 eV, where ε is 25 + 23i across c and −23 + 9.7i along c. Its lower end is set by the positive ε₁, and just beyond it ε is 22 + 22i across c. Its upper end is set by the positive ε₁, and just beyond it ε is 26 + 26i across c."]}, "run_times": {"this_property": ["r²SCAN single point with independent-particle optics (4 atoms, 1,024 k-points, 34 empty bands, k·p interpolation between the k-points): 9.2 min on 4 vCPUs (AMD EPYC)."]}}